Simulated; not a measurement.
{"formula": "ZnB12O14(OH)10", "space_group": "P2_1/c", "property": "relaxed structure and ground state", "method": {"name": "PBE", "program": "VASP 6.6.1", "in_general": "The crystal is relaxed with density functional theory in VASP, a plane-wave PAW code, using PBE, a GGA functional, with spin. DFT starts from a learned potential's guess (PET-MAD or PET-OMat) where that lies near the starting structure, and from the starting structure too where the guess goes far. A few collinear magnetic orders are tried wherever a moment survives, and the relaxation keeps the starting symmetry unless such an order lowers it. All this is at 0 K, for perfectly ordered crystals, without zero-point energy, spin–orbit coupling, a Hubbard U or long-range dispersion forces. VASP gives the energies, forces and stresses, and our own optimiser moves the atoms and the cell, with the stress corrected for the finite cutoff."}, "structure": {"cell": {"a": 11.727, "b": 8.69, "c": 8.792, "beta": 101.91}, "sites": [["Zn", "2a", 0, 0, 0], ["H", "4e", 0.1846, 0.1186, 0.3532], ["H", "4e", 0.2132, 0.6352, 0.5056], ["H", "4e", 0.2559, 0.5926, 0.0576], ["H", "4e", 0.3239, 0.2231, 0.6971], ["H", "4e", 0.4125, 0.0923, 0.9232], ["B", "4e", 0.0246, 0.2528, 0.7565], ["B", "4e", 0.0832, 0.5124, 0.2054], ["B", "4e", 0.1476, 0.2039, 0.5607], ["B", "4e", 0.2816, 0.0433, 0.1385], ["B", "4e", 0.3425, 0.5988, 0.8889], ["B", "4e", 0.4684, 0.5943, 0.7069], ["O", "4e", 0.0128, 0.085, 0.773], ["O", "4e", 0.055, 0.2099, 0.1069], ["O", "4e", 0.077, 0.6682, 0.2189], ["O", "4e", 0.1314, 0.1997, 0.3868], ["O", "4e", 0.1586, 0.4524, 0.1197], ["O", "4e", 0.188, 0.5315, 0.5264], ["O", "4e", 0.2658, 0.2169, 0.1176], ["O", "4e", 0.2725, 0.0097, 0.3005], ["O", "4e", 0.3168, 0.6545, 0.0236], ["O", "4e", 0.3955, 0.0032, 0.1092], ["O", "4e", 0.425, 0.1351, 0.8236], ["O", "4e", 0.4408, 0.848, 0.3417]], "relaxed_in": "PBE", "starting_structure": "a measured one from the Crystallography Open Database", "before_relaxation": {"space_group": "P2_1/c", "cell": {"a": 11.562, "b": 8.581, "c": 8.677, "beta": 102.61}, "sites": [["Zn", "2a", 0, 0, 0], ["H", "4e", 0.1726, 0.133, 0.361], ["H", "4e", 0.201, 0.619, 0.493], ["H", "4e", 0.2822, 0.594, 0.0649], ["H", "4e", 0.3103, 0.233, 0.683], ["H", "4e", 0.4172, 0.1012, 0.911], ["B", "4e", 0.0218, 0.2497, 0.7535], ["B", "4e", 0.0848, 0.5156, 0.2047], ["B", "4e", 0.147, 0.2046, 0.5599], ["B", "4e", 0.2821, 0.0395, 0.1416], ["B", "4e", 0.3512, 0.5973, 0.8976], ["B", "4e", 0.4724, 0.596, 0.7087], ["O", "4e", 0.0118, 0.0806, 0.7706], ["O", "4e", 0.0515, 0.2113, 0.1034], ["O", "4e", 0.0814, 0.6727, 0.2213], ["O", "4e", 0.1302, 0.2005, 0.3848], ["O", "4e", 0.1601, 0.4531, 0.1195], ["O", "4e", 0.1858, 0.5353, 0.5293], ["O", "4e", 0.2643, 0.2136, 0.1195], ["O", "4e", 0.2756, 0.0048, 0.3054], ["O", "4e", 0.3314, 0.6498, 0.037], ["O", "4e", 0.3965, 0.0004, 0.111], ["O", "4e", 0.4225, 0.1394, 0.8262], ["O", "4e", 0.4498, 0.8497, 0.3487]]}}, "values": {"volume_Å3_per_atom": 9.33, "density_g_per_cm3": 2.23, "formation_energy_eV_per_atom": -1.937, "band_gap_eV": 5.83, "least_direct_gap_eV": 5.83, "magnetic_order": "none"}, "measured": ["The calculation began from the structure of COD 1562654 (Yang et al., Journal of Solid State Chemistry, 2013, doi:10.1016/j.jssc.2013.02.017)."], "notes_on_the_results": {"notes": ["Relaxed ZnB₁₂O₁₄(OH)₁₀: space group P2_1/c, 94 atoms in the primitive cell, 9.33 Å³ per atom, 2.23 g/cm³", "Neighbours: Zn has 6 O (2 at 2.09, 2 at 2.16 and 2 at 2.19 Å) [ZnO₆ octahedron, angles 81 to 99°]. H1 and H4 have 1 O at 1.01 to 1.02 Å, and face 1 O at 1.54 to 1.64 Å (O–H···O 174 to 176°). H2 has 1 O at 0.98 Å, and faces 1 O at 2.18 Å (O–H···O 161°). H3 and H5 have 1 O at 0.99 Å, and face 1 O at 1.83 to 1.86 Å (O–H···O 171 to 177°). B1, B3 and B4 have 4 O at 1.43 to 1.57 Å. B2, B5 and B6 have 3 O at 1.36 to 1.40 Å. O1 and O2 have 2 B at 1.40 to 1.48 Å (118 to 119° apart) and 1 Zn at 2.09 to 2.16 Å. O3, O5, O8, O10 and O12 have 2 B at 1.36 to 1.48 Å (119 to 123° apart). O4 and O7 have 1 H at 1.01 to 1.02 Å and 2 B at 1.50 to 1.57 Å (B–O–B 124 to 131°). O6 has 1 H at 0.98 Å, 1 B at 1.47 Å and 1 Zn at 2.19 Å (B–O–Zn 128°). O9 and O11 have 1 H at 0.99 Å and 1 B at 1.37 to 1.38 Å.", "The strongest bonds, judged by their lengths, form layers, and the shortest contact between those is H–O at 1.64 Å. Between atoms other than H it is O–O at 2.65 Å.", "DFT ends in this structure both from the starting structure and from a learned potential's guess.", "Formation energy: −1.937 eV per atom, from hcp Zn (space group P6_3/mmc), H₂ molecules, α-rhombohedral B (space group R-3m) and O₂ molecules.", "Magnetism: no moments survive from a start with parallel spins.", "Band gap (PBE): 5.83 eV, direct, at Γ. The valence bands are as high at the zone-boundary point k = (0.5, 0, 0), to within 0.01 eV. Here k is in the reciprocal axes of the conventional cell."]}, "run_times": {"this_calculation": ["The learned potential PET-MAD, first guess at the structure, which DFT may not use (94 atoms): 59 s on 4 vCPUs (AMD EPYC).", "VASP, PBE single point, 2 runs (94 atoms, 8 k-points, spin-polarised, light settings): 6.2 to 7.1 min each on 32 vCPUs.", "The learned potential PET-OMat, finite-difference Hessian to precondition DFT's relaxation, 3 runs (94 atoms): 42 to 46 s each on 4 vCPUs (AMD EPYC), summing to 2.2 min.", "VASP, PBE relaxation, 3 runs (94 atoms): from 30 min (24 k-points, 3 steps) to 54 min (8 k-points, 9 steps) on 32 vCPUs (AMD EPYC), summing to 2.1 h.", "VASP, PBE single point with band energies (94 atoms, 12 k-points, bands at 74 k-points): 31 min on 32 vCPUs (Intel Xeon).", "Together these used 91 vCPU-hours."]}}